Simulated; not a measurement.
{"series": "Ions by the loss of F from MF3I, in the gas", "what_changes": "the central atom, M", "about": "These values are gathered from the members' own records, and the series may have further members that aren't given here. A pair of members is compared in the methods that have both. The methods disagree on it if two put it in opposite orders, each by more than any stated margin, and it's otherwise too close to tell if one is within that margin. Signs are counted likewise. A percentage is null where the mean size is within the margin. Agreement between methods doesn't show that they're right.", "quantities": [{"quantity": "the threshold at 0 K of dissociative attachment, with the electron on what is lost, in eV", "methods_and_checks": ["A threshold is the least energy that an electron has to bring for the parts at rest, with no barrier or resonance calculated, and a negative one means that the step gives out energy. Single points in PySCF, in a triple-zeta basis with diffuse functions (quadruple zeta for CCSD(T)), on ωB97X-D3(BJ) structures, with a shared spin–orbit shift and, unless the value is vertical, zero-point energy. A member may never have been made. Each ion has the lowest form that any start reached. Other isomers weren't searched for, and may lie lower. Thresholds of attachment aren't checked against measurements."], "members": [{"member": "e⁻ + CF3I → CF2I + F⁻", "ωB97M-V": 1.84, "PBE0-D3(BJ)": 1.76, "r²SCAN-D4": 1.69, "B2GP-PLYP-D3(BJ)": 1.66, "CCSD(T)": 1.78}, {"member": "e⁻ + SiF3I → SiF2I + F⁻", "ωB97M-V": 3.4, "PBE0-D3(BJ)": 3.24, "r²SCAN-D4": 3.27, "B2GP-PLYP-D3(BJ)": 3.3, "CCSD(T)": 3.45}, {"member": "e⁻ + GeF3I → GeF2I + F⁻", "ωB97M-V": 1.7, "PBE0-D3(BJ)": 1.69, "r²SCAN-D4": 1.71, "B2GP-PLYP-D3(BJ)": 1.74, "CCSD(T)": 1.88}, {"member": "e⁻ + SnF3I → SnF2I + F⁻", "ωB97M-V": 1.18, "PBE0-D3(BJ)": 1.13, "r²SCAN-D4": 1.17, "B2GP-PLYP-D3(BJ)": 1.12, "CCSD(T)": 1.3}], "agreement": {"margin": 0.05, "all methods": {"on_each_member's_sign": {"agree": 4, "disagree": 0}, "on_each_pair's_order": {"agree": 5, "disagree": 1}}, "PBE0-D3(BJ) against ωB97M-V": {"on_each_member's_sign": {"agree": 4, "disagree": 0}, "on_each_pair's_order": {"agree": 6, "disagree": 0}, "mean_difference": -0.075, "mean_absolute_difference_as_percent_of_the_mean_size": 3.7, "mean_absolute_difference_in_changes_between_members_as_percent_of_their_mean_size": 7.1}, "r²SCAN-D4 against ωB97M-V": {"on_each_member's_sign": {"agree": 4, "disagree": 0}, "on_each_pair's_order": {"agree": 5, "disagree": 0, "too_close_to_tell": 1}, "mean_difference": -0.07, "mean_absolute_difference_as_percent_of_the_mean_size": 3.7, "mean_absolute_difference_in_changes_between_members_as_percent_of_their_mean_size": 8.8}, "B2GP-PLYP-D3(BJ) against ωB97M-V": {"on_each_member's_sign": {"agree": 4, "disagree": 0}, "on_each_pair's_order": {"agree": 5, "disagree": 1}, "mean_difference": -0.075, "mean_absolute_difference_as_percent_of_the_mean_size": 4.7, "mean_absolute_difference_in_changes_between_members_as_percent_of_their_mean_size": 10.3}, "CCSD(T) against ωB97M-V": {"on_each_member's_sign": {"agree": 4, "disagree": 0}, "on_each_pair's_order": {"agree": 5, "disagree": 1}, "mean_difference": 0.0725, "mean_absolute_difference_as_percent_of_the_mean_size": 5.0, "mean_absolute_difference_in_changes_between_members_as_percent_of_their_mean_size": 11.6}}}, {"quantity": "the threshold at 0 K of dissociative ionisation, in eV", "methods_and_checks": ["A threshold is the least energy that an electron has to bring for the parts at rest, with no barrier or resonance calculated, and a negative one means that the step gives out energy. Single points in PySCF, in a triple-zeta basis with diffuse functions (quadruple zeta for CCSD(T)), on ωB97X-D3(BJ) structures, with a shared spin–orbit shift and, unless the value is vertical, zero-point energy. A member may never have been made. Each ion has the lowest form that any start reached. Other isomers weren't searched for, and may lie lower. The check that follows covers only the members that are marked as within it. On 16 measured thresholds of dissociative ionisation (of halomethanes, three hydrides and three carbonyls), ωB97M-V is off by a mean of 0.25 eV (2.1%), which passes the limit of 3% that was set beforehand, as do its trends."], "members": [{"member": "e⁻ + CF3I → CF2I⁺ + F + 2 e⁻", "note": "It's within the check.", "ωB97M-V": 13.19, "PBE0-D3(BJ)": 13.13, "r²SCAN-D4": 13.15, "B2GP-PLYP-D3(BJ)": 13.09, "CCSD(T)": 13.19}, {"member": "e⁻ + SiF3I → SiF2I⁺ + F + 2 e⁻", "ωB97M-V": 14.79, "PBE0-D3(BJ)": 14.68, "r²SCAN-D4": 14.81, "B2GP-PLYP-D3(BJ)": 14.75, "CCSD(T)": 14.87}, {"member": "e⁻ + SnF3I → SnF2I⁺ + F + 2 e⁻", "ωB97M-V": 13.48, "PBE0-D3(BJ)": 13.33, "r²SCAN-D4": 13.49, "B2GP-PLYP-D3(BJ)": 13.41, "CCSD(T)": 13.53}], "agreement": {"margin": 0.05, "all methods": {"on_each_member's_sign": {"agree": 3, "disagree": 0}, "on_each_pair's_order": {"agree": 3, "disagree": 0}}, "PBE0-D3(BJ) against ωB97M-V": {"on_each_member's_sign": {"agree": 3, "disagree": 0}, "on_each_pair's_order": {"agree": 3, "disagree": 0}, "mean_difference": -0.107, "mean_absolute_difference_as_percent_of_the_mean_size": 0.8, "mean_absolute_difference_in_changes_between_members_as_percent_of_their_mean_size": 5.6}, "r²SCAN-D4 against ωB97M-V": {"on_each_member's_sign": {"agree": 3, "disagree": 0}, "on_each_pair's_order": {"agree": 3, "disagree": 0}, "mean_difference": -0.00333, "mean_absolute_difference_as_percent_of_the_mean_size": 0.2, "mean_absolute_difference_in_changes_between_members_as_percent_of_their_mean_size": 3.8}, "B2GP-PLYP-D3(BJ) against ωB97M-V": {"on_each_member's_sign": {"agree": 3, "disagree": 0}, "on_each_pair's_order": {"agree": 3, "disagree": 0}, "mean_difference": -0.07, "mean_absolute_difference_as_percent_of_the_mean_size": 0.5, "mean_absolute_difference_in_changes_between_members_as_percent_of_their_mean_size": 3.8}, "CCSD(T) against ωB97M-V": {"on_each_member's_sign": {"agree": 3, "disagree": 0}, "on_each_pair's_order": {"agree": 3, "disagree": 0}, "mean_difference": 0.0433, "mean_absolute_difference_as_percent_of_the_mean_size": 0.3, "mean_absolute_difference_in_changes_between_members_as_percent_of_their_mean_size": 5.0}}}, {"quantity": "the threshold at 0 K of dissociative attachment, with the electron on what remains, in eV", "methods_and_checks": ["A threshold is the least energy that an electron has to bring for the parts at rest, with no barrier or resonance calculated, and a negative one means that the step gives out energy. Single points in PySCF, in a triple-zeta basis with diffuse functions (quadruple zeta for CCSD(T)), on ωB97X-D3(BJ) structures, with a shared spin–orbit shift and, unless the value is vertical, zero-point energy. A member may never have been made. Each ion has the lowest form that any start reached. Other isomers weren't searched for, and may lie lower. Thresholds of attachment aren't checked against measurements."], "members": [{"member": "e⁻ + CF3I → CF2I⁻ + F", "ωB97M-V": 2.62, "PBE0-D3(BJ)": 2.72, "r²SCAN-D4": 2.67, "B2GP-PLYP-D3(BJ)": 2.64, "CCSD(T)": 2.63}, {"member": "e⁻ + SiF3I → SiF2I⁻ + F", "ωB97M-V": 3.73, "PBE0-D3(BJ)": 3.69, "r²SCAN-D4": 3.89, "B2GP-PLYP-D3(BJ)": 3.86, "CCSD(T)": 3.92}, {"member": "e⁻ + SnF3I → SnF2I⁻ + F", "ωB97M-V": 0.49, "PBE0-D3(BJ)": 0.44, "r²SCAN-D4": 0.58, "B2GP-PLYP-D3(BJ)": 0.45, "CCSD(T)": 0.61}], "agreement": {"margin": 0.05, "all methods": {"on_each_member's_sign": {"agree": 3, "disagree": 0}, "on_each_pair's_order": {"agree": 3, "disagree": 0}}, "PBE0-D3(BJ) against ωB97M-V": {"on_each_member's_sign": {"agree": 3, "disagree": 0}, "on_each_pair's_order": {"agree": 3, "disagree": 0}, "mean_difference": 0.00333, "mean_absolute_difference_as_percent_of_the_mean_size": 2.8, "mean_absolute_difference_in_changes_between_members_as_percent_of_their_mean_size": 4.6}, "r²SCAN-D4 against ωB97M-V": {"on_each_member's_sign": {"agree": 3, "disagree": 0}, "on_each_pair's_order": {"agree": 3, "disagree": 0}, "mean_difference": 0.1, "mean_absolute_difference_as_percent_of_the_mean_size": 4.4, "mean_absolute_difference_in_changes_between_members_as_percent_of_their_mean_size": 3.4}, "B2GP-PLYP-D3(BJ) against ωB97M-V": {"on_each_member's_sign": {"agree": 3, "disagree": 0}, "on_each_pair's_order": {"agree": 3, "disagree": 0}, "mean_difference": 0.0367, "mean_absolute_difference_as_percent_of_the_mean_size": 2.8, "mean_absolute_difference_in_changes_between_members_as_percent_of_their_mean_size": 5.2}, "CCSD(T) against ωB97M-V": {"on_each_member's_sign": {"agree": 3, "disagree": 0}, "on_each_pair's_order": {"agree": 3, "disagree": 0}, "mean_difference": 0.107, "mean_absolute_difference_as_percent_of_the_mean_size": 4.7, "mean_absolute_difference_in_changes_between_members_as_percent_of_their_mean_size": 5.6}}}]}